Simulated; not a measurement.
{"formula": "SrGeSe2", "space_group": "Pmc2_1", "property": "second-order optical susceptibility", "method": {"name": "r²SCAN perturbation theory to third order, for the electrons at low frequency with the ions held, on the structure from r²SCAN+rVV10", "program": "The DFT code, with our own scripts for the figures over directions", "known_error": "In our tests on CdTe, ZnGeP₂, GaAs and ZnO, whose gaps in r²SCAN are under 1.5 eV, the largest entries were 1.2, 1.2, 1.35 and 3.2 times those measured with infrared light (ZnO's by Zu et al., arXiv:2304.14532), and a smaller entry was far rougher."}, "notes": ["The response has local fields but no excitons, and keeps r²SCAN's own gap, which is about 1.0 eV on its k-mesh, though a mesh can miss the band edges.", "d is half of χ⁽²⁾, in Voigt's notation with x, y and z along a, b and c. Symmetry, and Kleinman's at low frequency, gives the entries that aren't listed, and all change sign in the inverted crystal.", "A powder's d is Kurtz and Perry's root mean square over orientations, which ignores phase matching. The largest d is a size, without its sign."], "caution": "The crystal's structure or ground state is in some doubt; see the notes after the results.", "values": {"powder_d_pm_per_V": 46.4, "largest_d_with_pump_and_harmonic_polarised_alike_pm_per_V": 80.5, "light_polarised_for_that_d": "at θ = 52° from z and φ = 0° from x", "d_pm_per_V": {"d31": -65.6, "d33": -22.3, "d32": -5.65}, "refractive_indices_for_light_polarised": {"along a": 3.566, "along b": 2.95, "along c": 2.744}, "miller_ratio_pm_per_V": 0.072}, "structure": {"cell": {"a": 4.204, "b": 4.282, "c": 11.469}, "sites": [["Sr", "2a", 0, 0.2165, 0], ["Ge", "2b", 0.5, 0.3665, 0.2294], ["Se", "2a", 0, 0.2639, 0.718], ["Se", "2b", 0.5, 0.2851, 0.4377]], "relaxed_in": "r²SCAN+rVV10", "starting_structure": "a calculated one from the Open Quantum Materials Database"}, "ground_state": {"method": "r²SCAN+rVV10", "program": "dft", "energy_above_hull_meV_per_atom": 42, "magnetic_order": "none"}, "notes_on_the_results": {"notes": ["Miller's ratio is the powder's d over the cube of the mean linear susceptibility. The run bounds its own numerical error at 0.01 pm/V in an entry of d.", "The remaining notes are on the crystal's structure and ground state.", "At its size, the gap in r²SCAN+rVV10 is typically 20 to 40% too narrow, by our tests, and can be under half the real one."]}, "run_times": {"this_property": ["r²SCAN DFPT Raman tensors and χ⁽²⁾ with their ground state (8 atoms, 72 k-points, 616-point k-mesh for the density and further k-points of its own for the field's response): 43 min on 16 vCPUs (Intel Xeon)."]}}